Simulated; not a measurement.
{"formula": "Y2CoNiAl4", "space_group": "Amm2", "property": "electric field gradients and quadrupole couplings", "method": {"name": "r²SCAN", "program": "our DFT code", "known_error": "In our tests on 74 crystals, 83 quadrupole couplings of various elements lay typically 10% from the measured ones, and within 25% four times in five, though small ones can be far off."}, "notes": ["The gradients are for atoms at rest. Vzz is the tensor's principal value of largest size. A coupling is the size of eQVzz/h, for the isotope's tabulated quadrupole moment Q (Stone, IAEA, INDC(NDS)-0833, 2021). A site's number counts its element's sites in the structure's order.", "The gradient at Ni is less sure than the known error says. In our repeats of gradients over 0.3 × 10²¹ V/m² that passed our other checks, our DFT code's and VASP's sizes differed by over a quarter at 17 of 48 sites of Ni and 12 of 44 of Ir, against 4% of all others.", "The remaining notes are on the crystal's structure and ground state.", "r²SCAN puts the magnetic metals Cr, Fe and Co too low in energy beside many of their compounds, so one that has been made can seem unstable, most of all where that element is among its competing phases."], "caution": "Some of these results are doubtful; see the notes after them.", "values": {"sites": {"Y1": {"Vzz_1e21_V_per_m2": -8.97, "asymmetry": 0.59}, "Y2": {"Vzz_1e21_V_per_m2": -7.71, "asymmetry": 0.74}, "Co": {"Vzz_1e21_V_per_m2": -1.57, "asymmetry": 0.56, "isotope": "59Co", "quadrupole_coupling_size_MHz": 16.0, "highest_NQR_line_MHz": 3.31}, "Ni": {"Vzz_1e21_V_per_m2": 2.16, "asymmetry": 0.37, "isotope": "61Ni", "quadrupole_coupling_size_MHz": 8.46, "highest_NQR_line_MHz": 4.32}, "Al1": {"Vzz_1e21_V_per_m2": 2.41, "asymmetry": 0.07, "Vzz_axis": "along c", "isotope": "27Al", "quadrupole_coupling_size_MHz": 8.53, "highest_NQR_line_MHz": 2.56}, "Al2": {"Vzz_1e21_V_per_m2": 2.23, "asymmetry": 0.38, "Vzz_axis": "at 66° to its shortest bond (to Co)", "isotope": "27Al", "quadrupole_coupling_size_MHz": 7.92, "highest_NQR_line_MHz": 2.31}}}, "structure": {"cell": {"a": 6.9, "b": 4.01, "c": 10.237}, "sites": [["Y", "2a", 0, 0, 0], ["Y", "2b", 0.5, 0, 0.1169], ["Co", "2a", 0, 0, 0.2727], ["Ni", "2b", 0.5, 0, 0.8411], ["Al", "4c", 0.1928, 0, 0.7214], ["Al", "4c", 0.3051, 0, 0.3947]], "relaxed_in": "r²SCAN", "starting_structure": "a calculated one from the Open Quantum Materials Database"}, "ground_state": {"method": "r²SCAN", "program": "our DFT code", "energy_above_hull_meV_per_atom": 6, "magnetic_order": "none"}, "notes_on_the_results": {"notes": ["By Löwdin's projections, Al1's p orbital along the axis of Vzz holds 0.76 electrons, and the two across it 0.82 each on average; Al2's p orbital along the axis of Vzz holds 0.77 electrons, and the two across it 0.84 each on average. These counts move charge from anions to cations, so they compare only between sites with like neighbours, and to about 0.03 electron. In our tests an imbalance of under 0.2 electron followed the gradient poorly.", "At Y1, Y2, Co and Ni, a coarser mesh of k-points may change the gradient by up to a quarter, or by 0.04 × 10²¹ V/m² where it is small."]}, "run_times": {"this_property": ["Our DFT code, r²SCAN single point with electric field gradients, 2 runs (8 atoms): 18 s (1,344 k-points) and 28 s (2,880 k-points) on 16 vCPUs (AMD EPYC).", "Our DFT code, r²SCAN single point (8 atoms, 600 k-points): 35 s on 4 vCPUs (AMD EPYC).", "Together these used 15 vCPU-minutes."]}}